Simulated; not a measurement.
{"formula": "Ca3Tl5", "space_group": "Cmcm", "property": "orbital make-up of the electronic states", "method": {"name": "r²SCAN, with Löwdin's projections of the states", "program": "our DFT code", "known_error": "In our tests on 61 crystals, our DFT code and VASP agreed within 0.05 eV on a centre and 1 point on a share nine times in ten, but another choice of orbitals often changes a share by 10 to 60% of itself, and typically moves a centre by 0.1 eV, or by 0.3 for an early metal's d and 0.7 for a metal's p."}, "notes": ["Our DFT code projects the states on free atoms' orbitals, made orthogonal by Löwdin's method, and our own script averages over energy, so counts and shares are approximate.", "A shell's centre is the mean energy of the middle 80% of its filled states, over all its element's atoms, and its marks are the means around their 10% and 90% points. Its count includes its share of the bonds, so a formally empty shell has one too.", "Energies are from the Fermi level, and states are counted down to −17 eV. A shell may have gaps between its marks, so its centre is a mean and needn't be a level. Weight in a distant band can pull a mark far out, and the centre too.", "Densities of states are of both spins, and are converged to about 5%, except beside narrow peaks and in dips. Those at the Fermi level are averaged over about 0.1 eV, so beside a steep edge they take in its tail.", "The rest of the states lies in shells that aren't named, such as most elements' outer s, or in no orbital, as between the atoms. Most metals' empty p shells aren't projected on, so their neighbours' counts and shares take in part of that weight.", "The empty d shell of Ca is projected on for the shares, and not for the counts.", "The d shell of Ca is wide enough to take in part of the neighbours' states, so its weight at the Fermi level can be too high.", "These states are calculated without spin–orbit coupling, which would split Tl 6p."], "structure": {"cell": {"a": 10.277, "b": 8.344, "c": 10.657}, "sites": [["Ca", "4c", 0, 0.0805, 0.25], ["Ca", "8e", 0.2854, 0, 0], ["Tl", "4c", 0, 0.4739, 0.25], ["Tl", "8f", 0, 0.2046, 0.5342], ["Tl", "8g", 0.2142, 0.7612, 0.25]], "relaxed_in": "r²SCAN", "starting_structure": "a calculated one from the Materials Project"}, "values": {"filled_shells": {"Tl 6s": {"electrons_per_atom": 1.6, "centre_eV": -6.41, "lower_mark_eV": -8.7, "upper_mark_eV": -3.1}, "Tl 6p": {"electrons_per_atom": 2.3, "centre_eV": -2.1, "lower_mark_eV": -7.0, "upper_mark_eV": -0.4}}, "states_at_the_fermi_level_per_eV_per_atom": 0.4, "mean_states_per_eV_per_atom_in_ranges_from_the_fermi_level": {"−1.5 to 0 eV": 0.55, "−0.3 to 0 eV": 0.4, "0 to 0.3 eV": 0.45, "0 to 1.5 eV": 0.52}, "shares_at_the_fermi_level_percent": {"Tl 6p": 58, "Ca 3d": 28, "Tl 6s": 9, "the rest": 5}, "states_at_the_fermi_level_per_eV_per_atom_of_its_element": {"Ca 3d": 0.3, "Tl 6s": 0.055, "Tl 6p": 0.37}}, "ground_state": {"method": "r²SCAN", "program": "our DFT code", "energy_above_hull_meV_per_atom": 1, "magnetic_order": "none"}, "notes_on_the_results": {"notes": ["Within 1.5 eV of the Fermi level the density of states, per eV and atom and averaged over about 0.1 eV, is highest (0.64) at −0.95 eV. Within 1.5 eV of the Fermi level it is lowest (0.38) at −0.10 eV."]}, "run_times": {"this_property": ["Our DFT code, r²SCAN single point with density of states, 2 runs (16 atoms, 144 k-points, 700-point k-mesh for the density of states): 51 to 62 s each on 16 vCPUs (AMD EPYC).", "Of these, the runs added for the analysis of the shells (methods run: r²SCAN) used 14 vCPU-minutes.", "Of these, the runs added for the analysis of the Fermi level (methods run: r²SCAN) used 17 vCPU-minutes.", "A calculation may also rest on runs that weren't added for it."]}}